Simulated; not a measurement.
{"formula": "PtTi3S8", "space_group": "R-3m", "property": "relaxed structure and formation energy", "method": {"name": "r²SCAN+rVV10", "program": "dft", "known_error": "On layered crystals in our tests, it missed measured formation enthalpies by 0.08 eV per atom and volumes by 1.9% on average. Its competing phases and elements may have used one too. Put on one zero, their energies agreed within 0.13 meV per atom in nine of ten, but about one magnetic run in fifty ended in another state."}, "notes": ["A learned potential took the relaxation's first steps, and DFT finished it. No distortion of lower symmetry was looked for, except any that an order of spins or orbitals brings, so the crystal may be unstable against one.", "The values with spin–orbit coupling rest on a further run, with no atom moved. All the others leave it out.", "The hull is built from a list of measured and predicted phases of these elements, in the same method. Most of those were relaxed by a learned potential and then loosely by DFT, which in a few left the potential's cell as it was.", "In our tests the cohesive energies of 22 transition metals missed by 0.4 eV per atom on average, and a compound carries its elements' errors in proportion.", "A label such as S1 counts that element's sites, in the structure's order.", "Our list of phases has no other structure of this formula, so none was compared."], "caution": "Some of these results are doubtful; see the notes after them.", "values": {"formation_energy_eV_per_atom": -1.184, "energy_above_hull_meV_per_atom": 63, "cohesive_energy_eV_per_atom": 4.97, "band_gap_eV": 0.31, "gap_is_direct": true, "least_direct_gap_eV": 0.31, "density_g_per_cm3": 4.16, "volume_Å3_per_atom": 19.78, "magnetic_order": "none", "formation_energy_with_spin_orbit_eV_per_atom": -1.186, "band_gap_with_spin_orbit_eV": 0.25, "least_direct_gap_with_spin_orbit_eV": 0.25, "dimensions_of_bonding": 2, "is_polar": false, "nearest_neighbours_Å": {"Pt–S": 2.41, "Ti–S": 2.41}, "neighbours": {"Pt": "6 S at 2.41 Å [PtS₆ octahedron]", "Ti": "6 S (2 at 2.41 and 4 at 2.43 Å) [TiS₆ octahedron]", "S1": "3 Ti at 2.41 Å", "S2": "1 Pt at 2.41 Å and 2 Ti at 2.43 Å"}, "shortest_distances_of_other_pairs_Å": {"Pt–Ti": 3.4, "Ti–Ti": 3.4}, "lowest_mixture_of_other_formulas": [{"formula": "TiS2", "space_group": "P-3m1", "share_of_atoms": 0.75, "formation_energy_eV_per_atom": -1.515, "structure_is_from": "the Materials Project"}, {"formula": "PtS2", "space_group": "P-3m1", "share_of_atoms": 0.25, "formation_energy_eV_per_atom": -0.444, "structure_is_from": "the Materials Project"}], "energy_above_that_mixture_meV_per_atom": 63}, "structure": {"cell": {"a": 6.796, "c": 17.798}, "sites": [["Pt", "3a", 0, 0, 0], ["Ti", "9e", 0.5, 0, 0], ["S", "6c", 0, 0, 0.2546], ["S", "18h", 0.1652, 0.8348, 0.0799]], "relaxed_in": "r²SCAN+rVV10", "before_relaxation": {"source": "a calculated one from the Alexandria database", "space_group": "C2/m", "cell": {"a": 11.792, "b": 6.816, "c": 7.746, "beta": 121.06}, "sites": [["Pt", "2a", 0, 0, 0], ["Ti", "2b", 0, 0.5, 0], ["Ti", "4e", 0.25, 0.25, 0], ["S", "4i", 0.2391, 0, 0.2169], ["S", "4i", 0.2612, 0, 0.7873], ["S", "8j", 0.0092, 0.2483, 0.783]]}}, "notes_on_the_results": {"notes": ["With a gap as narrow as this crystal's, r²SCAN+rVV10 can put the wrong valley lowest, as it does in Ge.", "The crystal's relaxation began in space group C2/m with 12 atoms in the primitive cell, and ended within 0.03 Å of the higher symmetry of space group R-3m.", "Through its 6 S, Pt shares edges with 6 Ti. Through its 6 S, Ti shares edges with 2 Pt and 4 Ti.", "The strongest bonds, judged by their lengths, form layers, and the shortest contact between those is S–S at 3.67 Å.", "The formation energy is relative to fcc Pt, ω-Ti (lower in r²SCAN+rVV10 than its usual form) and orthorhombic S₈.", "No lower state came from starting with parallel or opposed spins.", "The band gap is direct, at Γ.", "Spin–orbit coupling changes the gap by at most a third, and on average narrows the direct gaps by under a third of the least one, so the bands are taken not to be inverted by it.", "In r²SCAN+rVV10, a gap as narrow as this crystal's is often half the real one, or less."]}, "run_times": {"relaxation_and_ground_state": ["The learned potential PET-MAD, first guess at the structure, which DFT may not use (12 atoms): 18 s on 4 vCPUs (Intel Xeon).", "r²SCAN+rVV10 single point, 4 runs (12 atoms, 48 k-points): from 7 s (light settings) to 21 s (spin-polarised, light settings) on 4 vCPUs (AMD EPYC), summing to 51 s.", "r²SCAN+rVV10 single point, 2 runs (12 atoms): 8 s (48 k-points, spin-polarised, light settings) and 9 s (192 k-points) on 16 vCPUs (AMD EPYC).", "r²SCAN+rVV10 relaxation, 2 runs (12 atoms): 10 s (180 k-points, 2 steps) and 11 s (72 k-points, 7 steps) on 16 vCPUs (AMD EPYC).", "r²SCAN+rVV10 single point with band energies (12 atoms, 105 k-points, bands at 150 k-points): 18 s on 16 vCPUs (AMD EPYC).", "r²SCAN+rVV10 single point with band energies (12 atoms, 105 k-points, bands at 5 k-points): 15 s on 4 vCPUs (AMD EPYC).", "r²SCAN+rVV10+SOC single point with band energies, 2 runs (12 atoms, 48 k-points): 11 s (bands at 8 k-points) and 12 s (with a search for the band edges over many further k-points) on 16 vCPUs (AMD EPYC).", "Together these used 27 vCPU-minutes."]}}